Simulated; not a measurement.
{"formula": "SeO2", "space_group": "Pmc2_1", "property": "relaxed structure and formation energy", "method": {"name": "r²SCAN+rVV10", "program": "dft", "known_error": "On crystals of molecules or chains in our tests, it missed measured formation enthalpies by 0.07 eV per atom and volumes by 3% on average. Its competing phases and elements may have used any of our builds. Put on one zero, their energies agreed within 0.13 meV per atom in nine of ten, but about one magnetic run in fifty ended in another state."}, "notes": ["A learned potential took the relaxation's first steps, and DFT finished it. No distortion of lower symmetry was looked for, except any that an order of spins or orbitals brings, so the crystal may be unstable against one.", "The hull is built from a list of measured and predicted phases of these elements, in the same method. Most of those were relaxed by a learned potential and then loosely by DFT, which in a few left the potential's cell as it was.", "A label such as Se1 counts that element's sites, in the structure's order.", "The formation energy is relative to trigonal Se and O₂ molecules.", "The gap in r²SCAN+rVV10 is typically 20 to 30% too narrow, by our tests."], "values": {"formation_energy_eV_per_atom": -0.75, "energy_above_hull_meV_per_atom": 0, "cohesive_energy_eV_per_atom": 3.55, "band_gap_eV": 4.15, "gap_is_direct": false, "least_direct_gap_eV": 4.39, "density_g_per_cm3": 4.41, "volume_Å3_per_atom": 13.93, "magnetic_order": "none", "dimensions_of_bonding": 1, "is_polar": true, "nearest_neighbours_Å": {"Se–O": 1.63}, "neighbours": {"Se1": "3 O (1 at 1.63 and 2 at 1.80 Å) [SeO₃ trigonal pyramid]", "Se2": "3 O (1 at 1.63 and 2 at 1.81 Å) [SeO₃ trigonal pyramid]", "O1": "1 Se at 1.63 Å", "O2": "1 Se at 1.63 Å", "O3": "2 Se at 1.80 and 1.81 Å (124° apart)"}, "lowest_mixture_of_other_formulas": [{"formula": "Se4O9", "space_group": "R-3", "share_of_atoms": 0.963, "formation_energy_eV_per_atom": -0.577, "structure_is_by_analogy": true}, {"formula": "Se", "share_of_atoms": 0.037}], "energy_above_that_mixture_meV_per_atom": -194}, "measured": ["Measured on SeO2 (selenolite, tetragonal, P42/mbc): density 4.161 g/cm³ (299 K, X-ray diffraction).", "Measured on SeO2 (downeyite, P42/mbc): density 4.161 g/cm³ (X-ray).", "Measured on SeO2 (P42/mbc): formation enthalpy -230 kJ/mol (298 K).", "Measured on SeO2 (tetragonal, P42/mbc): formation enthalpy -225.4 kJ/mol (298.15 K).", "Measured on SeO2 (P42/mbc): formation enthalpy -236.1 kJ/mol (298 K).", "Measured on SeO2 (P42/mbc): volume 14.58 Å³/atom (139 K, diffraction).", "Measured on SeO2 (P42/mbc): volume 14.65 Å³/atom (173 K, diffraction)."], "structure": {"cell": {"a": 5.082, "b": 4.487, "c": 7.329}, "sites": [["Se", "2a", 0, 0.1265, 0], ["Se", "2b", 0.5, 0.2542, 0.3788], ["O", "2a", 0, 0.2679, 0.205], ["O", "2b", 0.5, 0.3906, 0.9222], ["O", "4c", 0.2506, 0.1493, 0.5427]], "relaxed_in": "r²SCAN+rVV10", "before_relaxation": {"source": "a calculated one from the Materials Project", "space_group": "Pmc2_1", "cell": {"a": 5.097, "b": 4.485, "c": 7.641}, "sites": [["Se", "2a", 0, 0.1188, 0], ["Se", "2b", 0.5, 0.257, 0.3742], ["O", "2a", 0, 0.246, 0.2006], ["O", "2b", 0.5, 0.3845, 0.91], ["O", "4c", 0.2503, 0.1608, 0.5328]]}}, "notes_on_the_results": {"notes": ["Through its 3 O, each Se shares corners with 2 Se (Se–O–Se 124°).", "The strongest bonds, judged by their lengths, form chains, and the shortest contact between those is Se–O at 2.79 Å.", "Another structure of this formula, a measured one (COD 9008418) in space group P4_2/mbc, lies 3 meV per atom below the crystal, which counts as a tie, and its volume is about 4% larger.", "No moments survive from a start with parallel spins.", "The band gap is indirect, from the zone-boundary point k = (0.5, 0, 0) to a point near k = (0, 0.12, 0). The least direct gap lies at a point near k = (0, 0.17, 0). Here k is in the reciprocal axes of the conventional cell."]}, "run_times": {"relaxation_and_ground_state": ["r²SCAN+rVV10 single point (12 atoms, 75 k-points, spin-polarised): 30 s on 4 vCPUs (AMD EPYC 7R43).", "r²SCAN+rVV10 relaxation, 2 runs (12 atoms): 26 s (240 k-points, 2 steps) and 27 s (75 k-points, 11 steps) on 4 vCPUs (Intel Xeon 6975P-C).", "r²SCAN+rVV10 single point with band energies (12 atoms, 72 k-points, bands at 91 k-points): 6 s on 16 vCPUs (AMD EPYC).", "r²SCAN+rVV10 single point with band energies (12 atoms, 72 k-points, bands at 21 k-points): 6 s on 4 vCPUs (AMD EPYC 9R45).", "Together these used 7.5 vCPU-minutes."]}}